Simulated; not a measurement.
{"formula": "BaCO3", "space_group": "Pnma", "property": "relaxed structure and ground state", "method": {"name": "PBE+D3", "program": "dft", "in_general": "The crystal is relaxed with density functional theory in a plane-wave PAW code, using PBE+D3, with spin. That is PBE, a GGA functional, with the D3(BJ) correction for dispersion forces. DFT starts from a learned potential's guess (PET-MAD or PET-OMat) where that lies near the starting structure, and from the starting structure too where the guess goes far. A few collinear magnetic orders are tried wherever a moment survives, and the relaxation keeps the starting symmetry unless such an order lowers it. All this is at 0 K, for perfectly ordered crystals, without zero-point energy, spin–orbit coupling or a Hubbard U."}, "structure": {"cell": {"a": 6.433, "b": 5.334, "c": 8.922}, "sites": [["Ba", "4c", 0.2454, 0.25, 0.0836], ["C", "4c", 0.0815, 0.25, 0.7433], ["O", "4c", 0.0893, 0.25, 0.598], ["O", "8d", 0.0817, 0.0394, 0.8161]], "relaxed_in": "PBE+D3", "starting_structure": "a measured one from the Crystallography Open Database", "before_relaxation": {"space_group": "Pnma", "cell": {"a": 6.434, "b": 5.315, "c": 8.904}, "sites": [["Ba", "4c", 0.2456, 0.25, 0.0836], ["C", "4c", 0.0783, 0.25, 0.7444], ["O", "4c", 0.0894, 0.25, 0.5989], ["O", "8d", 0.082, 0.0399, 0.8168]]}}, "values": {"volume_Å3_per_atom": 15.31, "density_g_per_cm3": 4.28, "formation_energy_eV_per_atom": -2.348, "band_gap_eV": 4.48, "least_direct_gap_eV": 4.48, "magnetic_order": "none"}, "measured": ["Measured at an unlisted temperature: a = 6.434 Å, b = 5.315 Å and c = 8.904 Å (Antao and Hassan, The Canadian Mineralogist, 2009; COD 9013804). The relaxed volume is 0.5% larger. In the measured cell, the relaxed fractional coordinates put every atom within 0.03 Å of its measured place."], "notes_on_the_results": {"notes": ["Relaxed BaCO₃: space group Pnma, 20 atoms in the primitive cell, 15.31 Å³ per atom, 4.28 g/cm³", "Neighbours: Ba has 9 O at 2.74 to 2.87 Å. C has 3 O at 1.30 Å. O1 has 1 C at 1.30 Å and 3 Ba (1 at 2.74 and 2 at 2.87 Å). O2 has 1 C at 1.30 Å and 3 Ba (1 at 2.76, 1 at 2.81 and 1 at 2.84 Å). The shortest Ba–C distance is 3.21 Å.", "Formation energy: −2.348 eV per atom, from bcc Ba (space group Im-3m), graphite (space group P6_3/mmc) and O₂ molecules.", "Magnetism: no moments survive from a start with parallel spins.", "Band gap (PBE+D3): 4.48 eV, direct, at Γ."]}, "run_times": {"this_calculation": ["PBE+D3 single point, 2 runs (20 atoms): 11 s (36 k-points, spin-polarised) and 14 s (120 k-points) on 4 vCPUs (AMD EPYC).", "PBE+D3 relaxation (20 atoms, 36 k-points, 6 steps): 13 s on 4 vCPUs (AMD EPYC).", "PBE+D3 single point with band energies (20 atoms, 36 k-points, bands at 72 k-points): 7 s on 16 vCPUs (AMD EPYC).", "PBE+D3 single point with band energies (20 atoms, 36 k-points, bands at 4 k-points): 9 s on 4 vCPUs (AMD EPYC).", "s-dftd3, D3 dispersion energies at several volumes (20 atoms): 2 s on 4 vCPUs (Intel Xeon).", "Together these used 5.1 vCPU-minutes."]}}